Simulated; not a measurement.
{"formula": "CrNi12Ge3", "space_group": "P4/mmm", "property": "electric field gradients and quadrupole couplings", "method": {"name": "r²SCAN", "program": "our DFT code", "known_error": "In our tests on 74 crystals, none a known magnet or with a U, 83 quadrupole couplings lay typically 10% from the measured ones, but small ones can be far off, and in four salts with nearly degenerate d orbitals Fe's Mössbauer splittings were mostly 1.6 to 3 times too large."}, "notes": ["The gradients are for atoms at rest. Vzz is the tensor's principal value of largest size. A coupling is the size of eQVzz/h, for the isotope's tabulated quadrupole moment Q (Stone, IAEA, INDC(NDS)-0833, 2021). A site's number counts its element's sites in the structure's order.", "The gradients are those of the magnetic state, whose order, uneven filling of the orbitals or slight distortion can give a site a gradient or an asymmetry that the structure's symmetry forbids. Where it makes a site's atoms differ, the largest is given. An NQR line leaves out the hyperfine field of that order, which would split it.", "The remaining notes are on the crystal's structure and ground state.", "r²SCAN puts the magnetic metals Cr, Fe and Co too low in energy beside many of their compounds, so one that has been made can seem unstable, most of all where that element is among its competing phases.", "r²SCAN can give a metal moments that are too large, or that the real one lacks, and can choose the wrong order."], "caution": "Some of these results are doubtful; see the notes after them.", "values": {"sites": {"Cr": {"Vzz_1e21_V_per_m2": 1.84, "asymmetry": 0.0, "Vzz_axis": "along c", "isotope": "53Cr", "quadrupole_coupling_size_MHz": 6.67, "highest_NQR_line_MHz": 3.33}, "Ni1": {"Vzz_1e21_V_per_m2": -2.52, "asymmetry": 0.0, "isotope": "61Ni", "quadrupole_coupling_size_MHz": 9.88, "highest_NQR_line_MHz": 4.94}, "Ni2": {"Vzz_1e21_V_per_m2": -5.17, "asymmetry": 0.0, "isotope": "61Ni", "quadrupole_coupling_size_MHz": 20.3, "highest_NQR_line_MHz": 10.1}, "Ni3": {"Vzz_1e21_V_per_m2": -4.7, "asymmetry": 0.0, "isotope": "61Ni", "quadrupole_coupling_size_MHz": 18.4, "highest_NQR_line_MHz": 9.21}, "Ni4": {"Vzz_1e21_V_per_m2": -3.85, "asymmetry": 0.42, "isotope": "61Ni", "quadrupole_coupling_size_MHz": 15.1, "highest_NQR_line_MHz": 7.75}, "Ni5": {"Vzz_1e21_V_per_m2": -5.18, "asymmetry": 0.03, "isotope": "61Ni", "quadrupole_coupling_size_MHz": 20.3, "highest_NQR_line_MHz": 10.2}, "Ge1": {"Vzz_1e21_V_per_m2": 0.15, "asymmetry": 0.0, "isotope": "73Ge", "quadrupole_coupling_size_MHz": 0.703, "highest_NQR_line_MHz": 0.117}, "Ge2": {"Vzz_1e21_V_per_m2": 0.24, "asymmetry": 0.0, "isotope": "73Ge", "quadrupole_coupling_size_MHz": 1.14, "highest_NQR_line_MHz": 0.19}}}, "structure": {"cell": {"a": 3.532, "c": 14.103}, "sites": [["Cr", "1a", 0, 0, 0], ["Ni", "1c", 0.5, 0.5, 0], ["Ni", "1d", 0.5, 0.5, 0.5], ["Ni", "2h", 0.5, 0.5, 0.2497], ["Ni", "4i", 0, 0.5, 0.1238], ["Ni", "4i", 0, 0.5, 0.3745], ["Ge", "1b", 0, 0, 0.5], ["Ge", "2g", 0, 0, 0.2498]], "relaxed_in": "r²SCAN", "starting_structure": "a calculated one from the Alexandria database"}, "ground_state": {"method": "r²SCAN", "program": "our DFT code", "energy_above_hull_meV_per_atom": 14, "magnetic_order": "ferromagnetic", "kind_of_order_is_decided_in_this_method": false}, "notes_on_the_results": {"notes": ["By Löwdin's projections, Cr's d orbitals hold 5.10 electrons, and dxy + dx²−y² − (dxz + dyz)/2 − dz² is +0.11, with z along the axis of Vzz. These counts move charge from anions to cations, so they compare only between sites with like neighbours, and to about 0.03 electron. A positive imbalance makes Vzz more positive, but uneven p orbitals, which aren't counted, often outweigh it.", "The gradient at Ni1, Ni2, Ni3, Ni4 and Ni5 is less sure than the known error says. In our repeats of gradients over 0.3 × 10²¹ V/m² that passed our other checks, our DFT code's and VASP's sizes differed by over a quarter at 17 of 48 sites of Ni and 12 of 44 of Ir, against 4% of all others.", "At Ni1, Ni2, Ni3, Ni4, Ni5, Ge1 and Ge2, a coarser mesh of k-points may change the gradient by up to a quarter, or by 0.04 × 10²¹ V/m² where it is small.", "The remaining notes are on the crystal's structure and ground state.", "The magnetic order is undecided, since the lowest states are too close to rank with confidence."]}, "run_times": {"this_property": ["Our DFT code, r²SCAN single point with electric field gradients, 2 runs (16 atoms, spin-polarised): 63 s (484 k-points) and 95 s (1,014 k-points) on 16 vCPUs (AMD EPYC).", "Our DFT code, r²SCAN single point (16 atoms, 1,352 k-points, spin-polarised): 2.2 min on 16 vCPUs (AMD EPYC).", "Together these used 77 vCPU-minutes."]}}